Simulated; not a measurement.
{"formula": "Zn2GaSbO6", "space_group": "R3", "property": "band gap", "method": {"name": "HSE06, without phonons or spin–orbit coupling, but for the values that name the coupling", "program": "dft", "known_error": "In our tests on 31 oxides and halides of Zn, Cd, Ga, In, Ge, Sn or Sb, HSE06's gap was nearly always narrower than the measured one, by 0.55 eV on average."}, "notes": ["The change that spin–orbit coupling makes to the gap is from HSE06 made self-consistent with it."], "values": {"band_gap_eV": 3.43, "gap_type": "direct", "valence_top_at": "Γ", "conduction_bottom_at": "Γ", "least_direct_gap_eV": 3.43, "band_gap_with_spin_orbit_eV": 3.43, "least_direct_gap_with_spin_orbit_eV": 3.43}, "structure": {"cell": {"a": 5.153, "c": 13.606}, "sites": [["Zn", "3a", 0, 0, 0], ["Zn", "3a", 0, 0, 0.4988], ["Ga", "3a", 0, 0, 0.2207], ["Sb", "3a", 0, 0, 0.7173], ["O", "9b", 0.0441, 0.3502, 0.7903], ["O", "9b", 0.0438, 0.6926, 0.2902]], "relaxed_in": "r²SCAN", "starting_structure": "a calculated one from the Alexandria database"}, "ground_state": {"method": "r²SCAN", "program": "dft", "energy_above_hull_meV_per_atom": 42, "band_gap_eV": 2.25, "band_gap_with_spin_orbit_eV": 2.24, "magnetic_order": "none"}, "run_times": {"this_property": ["HSE06 single point with band energies, 2 runs (10 atoms): 18 s (50 k-points, bands at 1 k-point) and 23 s (98 k-points, bands at 3 k-points) on 16 vCPUs (AMD EPYC).", "HSE06+SOC single point with band energies (10 atoms, 50 k-points, bands at 1 k-point): 95 s on 16 vCPUs (AMD EPYC).", "Together these used 36 vCPU-minutes."]}}